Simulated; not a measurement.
{"formula": "YMgGa2", "space_group": "P4/mmm", "property": "relaxed structure and formation energy", "method": {"name": "r²SCAN", "program": "dft", "known_error": "On alloys and other crystals with few anions or none in our tests, it missed measured formation enthalpies by 0.05 eV per atom and volumes by 1.5% on average. Its competing phases and elements may have used any of our builds. Put on one zero, their energies agreed within 0.13 meV per atom in nine of ten, but about one magnetic run in fifty ended in another state."}, "notes": ["A learned potential took the relaxation's first steps, and DFT finished it. No distortion of lower symmetry was looked for, except any that an order of spins or orbitals brings, so the crystal may be unstable against one.", "The hull is built from a list of measured and predicted phases of these elements, in the same method. Most of those were relaxed by a learned potential and then loosely by DFT, which in a few left the potential's cell as it was.", "In our tests the cohesive energies of 22 transition metals missed by 0.4 eV per atom on average, and a compound carries its elements' errors in proportion.", "The states at the Fermi level are averaged over about 0.1 eV.", "The formation energy is relative to hcp Y (ferromagnetic in r²SCAN, unlike the real metal; the moments lower that metal by about 40 meV per Y atom), hcp Mg and α-Ga.", "Our list of phases has no other structure of this formula, so none was compared."], "structure": {"cell": {"a": 4.408, "c": 4.17}, "sites": [["Y", "1a", 0, 0, 0], ["Mg", "1c", 0.5, 0.5, 0], ["Ga", "2e", 0, 0.5, 0.5]], "relaxed_in": "r²SCAN", "before_relaxation": {"source": "a calculated one from the Alexandria database", "space_group": "P4/mmm", "cell": {"a": 4.42, "c": 4.213}, "sites": [["Y", "1a", 0, 0, 0], ["Mg", "1c", 0.5, 0.5, 0], ["Ga", "2e", 0, 0.5, 0.5]]}}, "values": {"formation_energy_eV_per_atom": -0.5, "energy_above_hull_meV_per_atom": 80, "cohesive_energy_eV_per_atom": 3.38, "band_gap_eV": 0.0, "states_at_fermi_level_per_eV_per_atom": 0.28, "unenhanced_sommerfeld_coefficient_mJ_per_K2_per_mol_of_atoms": 0.65, "density_g_per_cm3": 5.18, "volume_Å3_per_atom": 20.25, "magnetic_order": "none", "dimensions_of_bonding": 3, "is_polar": false, "nearest_neighbours_Å": {"Mg–Ga": 3.03, "Y–Ga": 3.03}, "neighbours": {"Y": "8 Ga at 3.03 Å and 4 Mg at 3.12 Å [cuboctahedron]", "Mg": "8 Ga at 3.03 Å and 4 Y at 3.12 Å [cuboctahedron]", "Ga": "4 Y at 3.03 Å, 4 Mg at 3.03 Å and 4 Ga at 3.12 Å [cuboctahedron]"}, "lowest_mixture_of_other_formulas": [{"formula": "YGa2", "space_group": "P6/mmm", "share_of_atoms": 0.75, "formation_energy_eV_per_atom": -0.773, "structure_is_from": "the Materials Project"}, {"formula": "Mg", "share_of_atoms": 0.25}], "energy_above_that_mixture_meV_per_atom": 80}, "notes_on_the_results": {"notes": ["The relaxed crystal is itself among the listed phases, one from Alexandria.", "No lower state came from starting with parallel or opposed spins."]}, "run_times": {"relaxation_and_ground_state": ["The learned potential PET-MAD, first guess at the structure, which DFT may not use (4 atoms): 14 s on 4 vCPUs (AMD EPYC).", "r²SCAN single point, 9 runs: from 6 s (4 atoms, 108 k-points, spin-polarised) to 13 s (8 atoms, 192 k-points, spin-polarised, light settings) on 4 vCPUs (AMD EPYC), summing to 71 s.", "r²SCAN relaxation (4 atoms, 432 k-points, 7 steps): 13 s on 4 vCPUs (AMD EPYC).", "r²SCAN relaxation (4 atoms, 2,592 k-points, 5 steps): 12 s on 16 vCPUs (AMD EPYC).", "r²SCAN single point with band energies (4 atoms, 588 k-points, bands at 258 k-points): 11 s on 4 vCPUs (AMD EPYC).", "Together these used 10 vCPU-minutes."]}}